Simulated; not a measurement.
{"formula": "CuInSe2", "space_group": "I-42d", "property": "relaxed structure and ground state", "method": {"name": "MS2", "program": "VASP 6.6.1", "in_general": "The crystal is relaxed with density functional theory in VASP, a plane-wave PAW code, using MS2, a meta-GGA functional, with spin. DFT starts from a learned potential's guess (PET-MAD or PET-OMat) where that lies near the starting structure, and from the starting structure too where the guess goes far. A few collinear magnetic orders are tried wherever a moment survives, and the relaxation keeps the starting symmetry unless such an order lowers it. All this is at 0 K, for perfectly ordered crystals, without zero-point energy, spin–orbit coupling, a Hubbard U or long-range dispersion forces. VASP gives the energies, forces and stresses, and our own optimiser moves the atoms and the cell, with the stress corrected for the finite cutoff. In our tests, runs on one structure settled in states up to 0.17 eV per atom apart, and volumes were up to 8% too small."}, "values": {"volume_Å3_per_atom": 24.36, "density_g_per_cm3": 5.73, "formation_energy_eV_per_atom": -0.39, "band_gap_eV": 0.0, "magnetic_order": "none"}, "structure": {"cell": {"a": 5.787, "c": 11.636}, "sites": [["Cu", "4a", 0, 0, 0], ["In", "4b", 0, 0, 0.5], ["Se", "8d", 0.2185, 0.25, 0.125]], "relaxed_in": "MS2", "starting_structure": "a measured one from the Crystallography Open Database", "before_relaxation": {"space_group": "I-42d", "cell": {"a": 5.784, "c": 11.621}, "sites": [["Cu", "4a", 0, 0, 0], ["In", "4b", 0, 0, 0.5], ["Se", "8d", 0.2274, 0.25, 0.125]]}}, "measured": ["Measured at 293 K: a = 5.784 Å and c = 11.621 Å (Souilah et al., Journal of Solid State Chemistry, 2010; COD 1563481). The relaxed volume is 0.2% larger. In the measured cell, the relaxed fractional coordinates put every atom within 0.06 Å of its measured place."], "notes_on_the_results": {"notes": ["Relaxed CuInSe₂: space group I-42d, 8 atoms in the primitive cell, 24.36 Å³ per atom, 5.73 g/cm³", "Neighbours: Cu has 4 Se at 2.41 Å [CuSe₄ tetrahedron]. In has 4 Se at 2.62 Å [InSe₄ tetrahedron]. Se has 2 Cu at 2.41 Å and 2 In at 2.62 Å.", "Formation energy: −0.390 eV per atom, from fcc Cu (space group Fm-3m), tetragonal In (space group I4/mmm) and trigonal Se (space group P3_121).", "Magnetism: no moments. No lower state came from starting with parallel spins.", "Band gap (MS2): none, or under 0.05 eV, as the valence and conduction bands touch or nearly do. They are at most 0.01 eV apart, and the search goes no further. The density of states at the Fermi level, averaged over about 0.1 eV, is under 0.02 per eV per atom."]}, "run_times": {"this_calculation": ["VASP, MS2 single point, 4 runs (8 atoms): from 3.1 min (32 k-points, spin-polarised, light settings) to 7.1 min (147 k-points, spin-polarised, light settings) on 4 vCPUs (AMD EPYC), summing to 20 min.", "The learned potential PET-OMat, finite-difference Hessian to precondition DFT's relaxation (8 atoms): 10 s on 4 vCPUs (AMD EPYC).", "VASP, MS2 relaxation (8 atoms, 5×5×5 k-mesh, 3 steps): 4.9 min on 16 vCPUs (AMD EPYC).", "VASP, MS2 single point with band energies (8 atoms, 245 k-points, bands at 256 k-points): 12 min on 16 vCPUs (Intel Xeon).", "Together these used 5.8 vCPU-hours."]}}